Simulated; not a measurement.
{"formula": "Ca2LaSbO6", "space_group": "R-3", "property": "effective masses", "method": {"name": "r²SCAN without spin–orbit coupling or phonons, as the bare bands' conductivity masses, averaged over each edge's carriers at 300 K", "program": "The DFT code and BoltzTraP2 26.3.1", "known_error": "We have no test on bands as narrow as its holes', whose masses depend strongly on the functional, and whose real carriers often hop as small polarons, while in our tests the electrons' masses of 12 semiconductors were 8% off HSE06's."}, "notes": ["A carrier's mass is the harmonic mean over directions.", "The distance to the next band is the least at one k-point, among the states within 0.1 eV of the edge.", "Coordinates of k are in the reciprocal axes of the conventional cell.", "The remaining notes are on the crystal's structure and ground state.", "The gap in r²SCAN is typically 20 to 30% too narrow, by our tests."], "structure": {"cell": {"a": 5.932, "c": 14.24}, "sites": [["Ca", "6c", 0, 0, 0.2784], ["La", "3a", 0, 0, 0], ["Sb", "3b", 0, 0, 0.5], ["O", "18f", 0.0506, 0.4099, 0.2504]], "relaxed_in": "r²SCAN", "starting_structure": "a guess, made by putting other elements into a structure that a learned potential had relaxed, and scaling its cell"}, "values": {"electron_mass_mₑ": 0.58, "electron_masses_by_direction_mₑ": {"in the ab plane": 0.59, "along c": 0.57}, "electron_density_of_states_mass_mₑ": 0.59, "effective_density_of_conduction_states_at_300_K_per_cm3": 1.1e+19, "conduction_bottom_at": "Γ", "distance_to_the_next_conduction_band_eV": 0.6, "hole_mass_mₑ": 3.9, "hole_masses_by_direction_mₑ": {"in the ab plane": 3.6, "along c": 4.8}, "hole_density_of_states_mass_mₑ": 8.0, "effective_density_of_valence_states_at_300_K_per_cm3": 5.7e+20, "valence_top_at": "zone-boundary point k = (0.5, 0, 0.5)", "distance_to_the_next_valence_band_eV": 0.06}, "ground_state": {"method": "r²SCAN", "program": "dft", "energy_above_hull_meV_per_atom": 83, "magnetic_order": "none"}, "notes_on_the_results": {"notes": ["The remaining notes are on the crystal's structure and ground state.", "The crystal lies 83 meV per atom above another structure of this formula, one from the Materials Project in space group Pc."]}, "run_times": {"this_property": ["r²SCAN single point with band energies, 2 runs (10 atoms, 4×4×4 k-mesh): 7 s (bands at 3 k-points) and 8 s (bands at 60 k-points) on 4 vCPUs (Intel Xeon).", "r²SCAN single point with band energies, 4 runs (10 atoms, 4×4×4 k-mesh): from 6 s (bands at 289 k-points) to 9 s (bands at 320 k-points) on 16 vCPUs (AMD EPYC), summing to 27 s.", "BoltzTraP2, band interpolation and Boltzmann transport (10 atoms, 5 bands, 575 irreducible k-points): 28 s on 4 vCPUs (Intel Xeon).", "Together these used 10 vCPU-minutes."]}}